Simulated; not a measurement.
{"formula": "AgRhS2", "space_group": "P2_1/m", "property": "band gap", "method": {"name": "HSE06, without phonons or spin–orbit coupling, but for the values that name the coupling", "program": "dft"}, "notes": ["HSE06's band edges were sought on its k-mesh, at points where the ground state's bands lie at or near their edges, and where its own levels pointed to a narrower gap. So a place that symmetry doesn't fix is usually taken from those bands, and is only rough.", "Coordinates of k are in the reciprocal axes of the conventional cell."], "structure": {"cell": {"a": 6.127, "b": 3.534, "c": 7.43, "beta": 105.97}, "sites": [["Ag", "2e", 0.2211, 0.25, 0.001], ["Rh", "2e", 0.7501, 0.25, 0.4971], ["S", "2e", 0.1362, 0.25, 0.6691], ["S", "2e", 0.3576, 0.25, 0.333]], "relaxed_in": "r²SCAN", "starting_structure": "a calculated one from the Open Quantum Materials Database"}, "values": {"band_gap_eV": 1.64, "gap_type": "indirect", "valence_top_at": "near k = (0.2, 0.17, 0.3)", "conduction_bottom_at": "near k = (0.31, 0.31, −0.4)", "least_direct_gap_eV": 1.96, "least_direct_gap_at": "near k = (0.43, 0, −0.11)", "band_gap_with_spin_orbit_eV": 1.62}, "ground_state": {"method": "r²SCAN", "program": "dft", "energy_above_hull_meV_per_atom": 0, "band_gap_eV": 0.9, "magnetic_order": "none"}, "notes_on_the_results": {"notes": ["The gap with spin–orbit coupling is HSE06's, less the 0.02 eV that the coupling takes from the gap in r²SCAN on this structure."], "on_the_method": {"known_error": "In our tests on 13 compounds of Ru, Rh or Os without moments, to which it gave under 2.3 eV, HSE06's gap was always wider than the measured one, by 0.35 eV on average."}}, "run_times": {"this_property": ["HSE06 single point with band energies (8 atoms, 120 k-points, bands at 7 k-points): 42 s on 16 vCPUs (AMD EPYC).", "r²SCAN+SOC single point with band energies (8 atoms, 60 k-points, with a search for the band edges over many further k-points): 10 s on 16 vCPUs (AMD EPYC).", "Together these used 14 vCPU-minutes.", "Of these, the runs added for a study of the band edges with spin–orbit coupling (methods run: r²SCAN+SOC) used 2.7 vCPU-minutes.", "A calculation may also rest on runs that weren't added for it."]}}